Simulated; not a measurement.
{"formula": "Sr3FeSb2O9", "space_group": "C2/m", "property": "Mössbauer parameters", "of": {"nucleus": "121Sb"}, "method": {"name": "r²SCAN", "program": "dft", "known_error": "In our tests its isomer shifts missed 16 measured ones by 0.5 mm/s on average, and its quadrupole couplings missed 83 measured ones of various elements, three of them Sb's, by 10% in the median."}, "notes": ["The parameters are for atoms at rest. Velocities are for the γ ray of 37.13 keV. They are calculated without the U, on the structure and in the magnetic order that r²SCAN+U gave. The coupling is eQVzz, for the ground level's tabulated quadrupole moment Q of −543 mb (Stone, IAEA, INDC(NDS)-0833, 2021).", "The hyperfine field rests on the calculated magnetic order, leaves out its orbital and dipolar parts, and isn't given as a value. At Sb in Pd₂MnSb it was 15% too large (Phys. Rev. C 13, OSTI 7362589).", "The isomer shift is against InSb, from the density at the nucleus by a straight line that is fitted to the measured shifts of 16 sites. In our tests that line put InSb itself at +0.47 mm/s, and not at zero. How well it ranks similar crystals hasn't been tested.", "Spin–orbit coupling is left out, which can move the gradients at and beside Sb. In our tests it moved some heavy elements' by next to nothing, and Bi's in Bi₂Se₃ by over half.", "The gradients are those of the magnetic state, whose order, uneven filling of the orbitals or slight distortion can give a site a gradient or an asymmetry that the structure's symmetry forbids.", "The remaining notes are on the crystal's structure and ground state.", "r²SCAN+U can choose the wrong magnetic order, or give one to a crystal that really has none.", "With a U, an order of the d orbitals can distort a crystal far more than it really does."], "caution": "Some of these results are doubtful; see the notes after them.", "values": {"sites": {"Sb": {"isomer_shift_mm_per_s": 7.15, "quadrupole_coupling_mm_per_s": -1.26, "Vzz_1e21_V_per_m2": 2.87, "asymmetry": 0.57, "Vzz_axis": "at 69° to its shortest bond (to O)", "contact_hyperfine_field_T": null}}}, "structure": {"cell": {"a": 9.776, "b": 5.694, "c": 7.01, "beta": 91.44}, "sites": [["Sr", "2a", 0, 0, 0], ["Sr", "4i", 0.3337, 0, 0.3485], ["Fe", "2c", 0, 0, 0.5], ["Sb", "4i", 0.3291, 0, 0.8293], ["O", "2b", 0, 0.5, 0], ["O", "4e", 0.25, 0.25, 0], ["O", "4i", 0.1563, 0, 0.6892], ["O", "8j", 0.0967, 0.2563, 0.3281]], "relaxed_in": "r²SCAN+U (U = 2.5 eV on Fe)", "starting_structure": "a calculated one from the Alexandria database"}, "ground_state": {"method": "r²SCAN+U", "program": "dft", "energy_above_hull_meV_per_atom": 57, "magnetic_order": "antiferromagnetic"}, "notes_on_the_results": {"notes": ["At Sb, a coarser mesh of k-points changes the quadrupole coupling by 0.08 mm/s.", "At Sb the calculation gives a contact hyperfine field of size 10.2 T.", "By Löwdin's projections, Sb's valence shell holds 0.95 s and 1.78 p electrons, of which the p orbital along the axis of Vzz holds 0.59 electrons, and the two across it 0.59 each on average. These counts move charge from anions to cations, so they compare only between sites with like neighbours, and to about 0.03 electron. In our tests an imbalance of under 0.2 electron followed the gradient poorly. In a few test crystals an s electron was worth about −19 mm/s of shift, and a p electron +1.", "The remaining notes are on the crystal's structure and ground state.", "The crystal's relaxation began in space group P-3m1 with 15 atoms in the primitive cell, and didn't keep that symmetry.", "The electrons with a U may settle in several states, and this is the lowest that a search found in this cell.", "The ground state's Fermi level lies about 0.4 eV above a gap of about 1.0 eV, with 2 electrons between them for every 30 atoms.", "The crystal comes out as a metal with its U, which suits insulators: a U favours moments, and an order of charges or orbitals that would open a gap can be missed."]}, "run_times": {"this_property": ["r²SCAN single point, 3 runs (30 atoms, spin-polarised): from 33 s (24 k-points) to 2.3 min (240 k-points) on 16 vCPUs (AMD EPYC), summing to 4.7 min.", "r²SCAN single point with electric field gradients, 2 runs (30 atoms, spin-polarised): 57 s (135 k-points) and 2.1 min (288 k-points) on 16 vCPUs (AMD EPYC).", "Together these used 2.1 vCPU-hours."]}}